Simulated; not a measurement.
{"series": "A film of tetragonal (P4mm) PbZr₀.₅Ti₀.₅O₃ (001), 17 cation planes thick, at the polar bulk's lattice, between Pt(001) electrodes", "what_changes": "the film's endings", "about": "These values are gathered from the members' own records, and the series may have further members that aren't given here. A pair of members is compared in the methods that have both. The methods disagree on it if two put it in opposite orders, each by more than any stated margin, and it's otherwise too close to tell if one is within that margin. Signs are counted likewise. A percentage is null where the mean size is within the margin. Agreement between methods doesn't show that they're right.", "quantities": [{"quantity": "the electron barrier at the top electrode, with the polarisation pointing towards it, with HSE06's band edges, in eV", "methods_and_checks": ["Each is a shorted, periodic stack at 0 K, relaxed in r²SCAN+rVV10 in VASP from one domain, with interfaces that the learned potential PET-MAD proposed. The other methods are single points on that structure. The electrodes are strained onto the film, by amounts and in cells that can differ between members. An alloy is one ordered arrangement. A stack with an electrode of pure Fe, Co or Ni has collinear spin, and any other has no spin, even if it's magnetic. A barrier is the distance from the Fermi level to the film's band edge, extrapolated to its outermost cations along the straight line of the electrostatic potential at its middle's atoms, whose slope is the field. In a polar (001) fluorite that line is fitted with a tail from each face, which falls to 31% a plane, so its field is the one that the middle would have without the faces' distortions. The values with HSE06's edges are r²SCAN+rVV10's, moved by HSE06's shift of the edge in the film's bulk, so for one bulk their changes are r²SCAN+rVV10's own. These ideal interfaces miss our marks against measured ones, which are rough, oxidised and full of defects. Our 52 barriers with HSE06's edges are a mean of 0.6 eV (28%) off, counting three that we couldn't calculate as wholly wrong, and their changes between electrodes 0.47 eV (94%), with 71% of signs right. In GaN the Fermi level always came out too near the valence band, by up to 1.2 eV. In our own tests, HSE06 in the whole stack differed from its edges alone by a mean of 0.15 eV, and by up to 0.7 (25%). An electrode twice as thick moved two stacks' barriers by up to 0.07 eV (3%), and Quantum ESPRESSO matched VASP's PBEsol barriers to a mean of 0.01 eV (under 1%). Faces of nearly the same energy can have very different barriers, and the search can miss a lower one. Between HfO₂, Hf₀.₅Zr₀.₅O₂ and ZrO₂ on one electrode, beyond the usual shift between those films, 30% of the barriers differed by over 0.25 eV (14% of their mean), and the worst by 2.5 eV, which can reverse the change on switching. So such a difference may come from the face that was found, and not from the film or electrode."], "members": [{"member": "ending in (Zr,Ti)O₂", "note": "It has doubts on the k-mesh.", "HSE06's edges on r²SCAN+rVV10's line-up": 1.37}, {"member": "ending in PbO", "note": "Symmetry holds its faces, which may be at a saddle point.", "HSE06's edges on r²SCAN+rVV10's line-up": 1.78}]}, {"quantity": "the electron barrier at the top electrode, with the polarisation pointing towards it, in eV", "methods_and_checks": ["Each is a shorted, periodic stack at 0 K, relaxed in r²SCAN+rVV10 in VASP from one domain, with interfaces that the learned potential PET-MAD proposed. The other methods are single points on that structure. The electrodes are strained onto the film, by amounts and in cells that can differ between members. An alloy is one ordered arrangement. A stack with an electrode of pure Fe, Co or Ni has collinear spin, and any other has no spin, even if it's magnetic. A barrier is the distance from the Fermi level to the film's band edge, extrapolated to its outermost cations along the straight line of the electrostatic potential at its middle's atoms, whose slope is the field. In a polar (001) fluorite that line is fitted with a tail from each face, which falls to 31% a plane, so its field is the one that the middle would have without the faces' distortions. These ideal interfaces miss our marks against measured ones, which are rough, oxidised and full of defects. Our 52 barriers with HSE06's edges are a mean of 0.6 eV (28%) off, counting three that we couldn't calculate as wholly wrong, and their changes between electrodes 0.47 eV (94%), with 71% of signs right. In GaN the Fermi level always came out too near the valence band, by up to 1.2 eV. In our own tests, HSE06 in the whole stack differed from its edges alone by a mean of 0.15 eV, and by up to 0.7 (25%). An electrode twice as thick moved two stacks' barriers by up to 0.07 eV (3%), and Quantum ESPRESSO matched VASP's PBEsol barriers to a mean of 0.01 eV (under 1%). Faces of nearly the same energy can have very different barriers, and the search can miss a lower one. Between HfO₂, Hf₀.₅Zr₀.₅O₂ and ZrO₂ on one electrode, beyond the usual shift between those films, 30% of the barriers differed by over 0.25 eV (14% of their mean), and the worst by 2.5 eV, which can reverse the change on switching. So such a difference may come from the face that was found, and not from the film or electrode."], "members": [{"member": "ending in (Zr,Ti)O₂", "note": "It has doubts on the k-mesh.", "r²SCAN+rVV10": 1.06, "PBEsol": 0.82, "LDA": 0.76, "RPBE": 0.86, "TASK": 1.28}, {"member": "ending in PbO", "note": "Symmetry holds its faces, which may be at a saddle point.", "r²SCAN+rVV10": 1.47, "PBEsol": 1.22, "LDA": 1.15, "RPBE": 1.25, "TASK": 1.76}], "agreement": {"margin": 0.05, "all methods": {"on_each_member's_sign": {"agree": 2, "disagree": 0}, "on_each_pair's_order": {"agree": 1, "disagree": 0}}, "PBEsol against r²SCAN+rVV10": {"on_each_member's_sign": {"agree": 2, "disagree": 0}, "on_each_pair's_order": {"agree": 1, "disagree": 0}, "mean_difference": -0.245, "mean_absolute_difference_as_percent_of_the_mean_size": 19.4, "mean_absolute_difference_in_changes_between_members_as_percent_of_their_mean_size": 2.4}, "LDA against r²SCAN+rVV10": {"on_each_member's_sign": {"agree": 2, "disagree": 0}, "on_each_pair's_order": {"agree": 1, "disagree": 0}, "mean_difference": -0.31, "mean_absolute_difference_as_percent_of_the_mean_size": 24.5, "mean_absolute_difference_in_changes_between_members_as_percent_of_their_mean_size": 4.9}, "RPBE against r²SCAN+rVV10": {"on_each_member's_sign": {"agree": 2, "disagree": 0}, "on_each_pair's_order": {"agree": 1, "disagree": 0}, "mean_difference": -0.21, "mean_absolute_difference_as_percent_of_the_mean_size": 16.6, "mean_absolute_difference_in_changes_between_members_as_percent_of_their_mean_size": 4.9}, "TASK against r²SCAN+rVV10": {"on_each_member's_sign": {"agree": 2, "disagree": 0}, "on_each_pair's_order": {"agree": 1, "disagree": 0}, "mean_difference": 0.255, "mean_absolute_difference_as_percent_of_the_mean_size": 20.2, "mean_absolute_difference_in_changes_between_members_as_percent_of_their_mean_size": 17.1}}}, {"quantity": "the electron barrier at the top electrode, with the polarisation pointing away from it, with HSE06's band edges, in eV", "methods_and_checks": ["Each is a shorted, periodic stack at 0 K, relaxed in r²SCAN+rVV10 in VASP from one domain, with interfaces that the learned potential PET-MAD proposed. The other methods are single points on that structure. The electrodes are strained onto the film, by amounts and in cells that can differ between members. An alloy is one ordered arrangement. A stack with an electrode of pure Fe, Co or Ni has collinear spin, and any other has no spin, even if it's magnetic. A barrier is the distance from the Fermi level to the film's band edge, extrapolated to its outermost cations along the straight line of the electrostatic potential at its middle's atoms, whose slope is the field. In a polar (001) fluorite that line is fitted with a tail from each face, which falls to 31% a plane, so its field is the one that the middle would have without the faces' distortions. The values with HSE06's edges are r²SCAN+rVV10's, moved by HSE06's shift of the edge in the film's bulk, so for one bulk their changes are r²SCAN+rVV10's own. These ideal interfaces miss our marks against measured ones, which are rough, oxidised and full of defects. Our 52 barriers with HSE06's edges are a mean of 0.6 eV (28%) off, counting three that we couldn't calculate as wholly wrong, and their changes between electrodes 0.47 eV (94%), with 71% of signs right. In GaN the Fermi level always came out too near the valence band, by up to 1.2 eV. In our own tests, HSE06 in the whole stack differed from its edges alone by a mean of 0.15 eV, and by up to 0.7 (25%). An electrode twice as thick moved two stacks' barriers by up to 0.07 eV (3%), and Quantum ESPRESSO matched VASP's PBEsol barriers to a mean of 0.01 eV (under 1%). Faces of nearly the same energy can have very different barriers, and the search can miss a lower one. Between HfO₂, Hf₀.₅Zr₀.₅O₂ and ZrO₂ on one electrode, beyond the usual shift between those films, 30% of the barriers differed by over 0.25 eV (14% of their mean), and the worst by 2.5 eV, which can reverse the change on switching. So such a difference may come from the face that was found, and not from the film or electrode."], "members": [{"member": "ending in (Zr,Ti)O₂", "note": "It has doubts on the k-mesh.", "HSE06's edges on r²SCAN+rVV10's line-up": 1.78}, {"member": "ending in PbO", "note": "Symmetry holds its faces, which may be at a saddle point.", "HSE06's edges on r²SCAN+rVV10's line-up": 2.24}]}, {"quantity": "the electron barrier at the top electrode, with the polarisation pointing away from it, in eV", "methods_and_checks": ["Each is a shorted, periodic stack at 0 K, relaxed in r²SCAN+rVV10 in VASP from one domain, with interfaces that the learned potential PET-MAD proposed. The other methods are single points on that structure. The electrodes are strained onto the film, by amounts and in cells that can differ between members. An alloy is one ordered arrangement. A stack with an electrode of pure Fe, Co or Ni has collinear spin, and any other has no spin, even if it's magnetic. A barrier is the distance from the Fermi level to the film's band edge, extrapolated to its outermost cations along the straight line of the electrostatic potential at its middle's atoms, whose slope is the field. In a polar (001) fluorite that line is fitted with a tail from each face, which falls to 31% a plane, so its field is the one that the middle would have without the faces' distortions. These ideal interfaces miss our marks against measured ones, which are rough, oxidised and full of defects. Our 52 barriers with HSE06's edges are a mean of 0.6 eV (28%) off, counting three that we couldn't calculate as wholly wrong, and their changes between electrodes 0.47 eV (94%), with 71% of signs right. In GaN the Fermi level always came out too near the valence band, by up to 1.2 eV. In our own tests, HSE06 in the whole stack differed from its edges alone by a mean of 0.15 eV, and by up to 0.7 (25%). An electrode twice as thick moved two stacks' barriers by up to 0.07 eV (3%), and Quantum ESPRESSO matched VASP's PBEsol barriers to a mean of 0.01 eV (under 1%). Faces of nearly the same energy can have very different barriers, and the search can miss a lower one. Between HfO₂, Hf₀.₅Zr₀.₅O₂ and ZrO₂ on one electrode, beyond the usual shift between those films, 30% of the barriers differed by over 0.25 eV (14% of their mean), and the worst by 2.5 eV, which can reverse the change on switching. So such a difference may come from the face that was found, and not from the film or electrode."], "members": [{"member": "ending in (Zr,Ti)O₂", "note": "It has doubts on the k-mesh.", "r²SCAN+rVV10": 1.48, "PBEsol": 1.22, "LDA": 1.17, "RPBE": 1.27, "TASK": 1.79}, {"member": "ending in PbO", "note": "Symmetry holds its faces, which may be at a saddle point.", "r²SCAN+rVV10": 1.94, "PBEsol": 1.65, "LDA": 1.61, "RPBE": 1.71, "TASK": 2.31}], "agreement": {"margin": 0.05, "all methods": {"on_each_member's_sign": {"agree": 2, "disagree": 0}, "on_each_pair's_order": {"agree": 1, "disagree": 0}}, "PBEsol against r²SCAN+rVV10": {"on_each_member's_sign": {"agree": 2, "disagree": 0}, "on_each_pair's_order": {"agree": 1, "disagree": 0}, "mean_difference": -0.275, "mean_absolute_difference_as_percent_of_the_mean_size": 16.1, "mean_absolute_difference_in_changes_between_members_as_percent_of_their_mean_size": 6.5}, "LDA against r²SCAN+rVV10": {"on_each_member's_sign": {"agree": 2, "disagree": 0}, "on_each_pair's_order": {"agree": 1, "disagree": 0}, "mean_difference": -0.32, "mean_absolute_difference_as_percent_of_the_mean_size": 18.7, "mean_absolute_difference_in_changes_between_members_as_percent_of_their_mean_size": 4.3}, "RPBE against r²SCAN+rVV10": {"on_each_member's_sign": {"agree": 2, "disagree": 0}, "on_each_pair's_order": {"agree": 1, "disagree": 0}, "mean_difference": -0.22, "mean_absolute_difference_as_percent_of_the_mean_size": 12.9, "mean_absolute_difference_in_changes_between_members_as_percent_of_their_mean_size": 4.3}, "TASK against r²SCAN+rVV10": {"on_each_member's_sign": {"agree": 2, "disagree": 0}, "on_each_pair's_order": {"agree": 1, "disagree": 0}, "mean_difference": 0.34, "mean_absolute_difference_as_percent_of_the_mean_size": 19.9, "mean_absolute_difference_in_changes_between_members_as_percent_of_their_mean_size": 13.0}}}, {"quantity": "the upward polarisation in the film's middle, as a share of the bulk's at the same strain, after relaxing from the upward state", "methods_and_checks": ["Each is a shorted, periodic stack at 0 K, relaxed in r²SCAN+rVV10 in VASP from one domain, with interfaces that the learned potential PET-MAD proposed. The other methods are single points on that structure. The electrodes are strained onto the film, by amounts and in cells that can differ between members. An alloy is one ordered arrangement. A stack with an electrode of pure Fe, Co or Ni has collinear spin, and any other has no spin, even if it's magnetic. The barriers' changes on switching also miss our mark. Eight are a mean of 0.7 eV (130%) from measured ones, which is worse than guessing no change. SrRuO₃'s screening length on BaTiO₃ is 2.1 and 3.4 times two measured ones. An electrode twice as thick moved two stacks' changes by 0.05 eV (14 and 10%). Faces of nearly the same energy can have very different barriers, and the search can miss a lower one. Between HfO₂, Hf₀.₅Zr₀.₅O₂ and ZrO₂ on one electrode, beyond the usual shift between those films, 30% of the barriers differed by over 0.25 eV (14% of their mean), and the worst by 2.5 eV, which can reverse the change on switching. So such a difference may come from the face that was found, and not from the film or electrode."], "members": [{"member": "ending in (Zr,Ti)O₂", "note": "It has doubts on the k-mesh.", "r²SCAN+rVV10": 0.97}, {"member": "ending in PbO", "note": "Symmetry holds its faces, which may be at a saddle point.", "r²SCAN+rVV10": 0.97}]}, {"quantity": "the top electrode's electron barrier with the polarisation pointing away from it, less that with it pointing towards it, in eV", "methods_and_checks": ["Each is a shorted, periodic stack at 0 K, relaxed in r²SCAN+rVV10 in VASP from one domain, with interfaces that the learned potential PET-MAD proposed. The other methods are single points on that structure. The electrodes are strained onto the film, by amounts and in cells that can differ between members. An alloy is one ordered arrangement. A stack with an electrode of pure Fe, Co or Ni has collinear spin, and any other has no spin, even if it's magnetic. A barrier is the distance from the Fermi level to the film's band edge, extrapolated to its outermost cations along the straight line of the electrostatic potential at its middle's atoms, whose slope is the field. In a polar (001) fluorite that line is fitted with a tail from each face, which falls to 31% a plane, so its field is the one that the middle would have without the faces' distortions. A cubic electrode on a perovskite starts from one registry in both polarities, and otherwise each polarity has its own lowest interfaces. A change in their bonding can outweigh the imperfect screening, and reverse the sign. The barriers' changes on switching also miss our mark. Eight are a mean of 0.7 eV (130%) from measured ones, which is worse than guessing no change. SrRuO₃'s screening length on BaTiO₃ is 2.1 and 3.4 times two measured ones. An electrode twice as thick moved two stacks' changes by 0.05 eV (14 and 10%). Faces of nearly the same energy can have very different barriers, and the search can miss a lower one. Between HfO₂, Hf₀.₅Zr₀.₅O₂ and ZrO₂ on one electrode, beyond the usual shift between those films, 30% of the barriers differed by over 0.25 eV (14% of their mean), and the worst by 2.5 eV, which can reverse the change on switching. So such a difference may come from the face that was found, and not from the film or electrode."], "members": [{"member": "ending in (Zr,Ti)O₂", "note": "It has doubts on the k-mesh.", "r²SCAN+rVV10": 0.42, "PBEsol": 0.4, "LDA": 0.41, "RPBE": 0.41, "TASK": 0.51}, {"member": "ending in PbO", "note": "Symmetry holds its faces, which may be at a saddle point."}]}, {"quantity": "the top electrode's effective screening length, in Å", "methods_and_checks": ["Each is a shorted, periodic stack at 0 K, relaxed in r²SCAN+rVV10 in VASP from one domain, with interfaces that the learned potential PET-MAD proposed. The other methods are single points on that structure. The electrodes are strained onto the film, by amounts and in cells that can differ between members. An alloy is one ordered arrangement. A stack with an electrode of pure Fe, Co or Ni has collinear spin, and any other has no spin, even if it's magnetic. A barrier is the distance from the Fermi level to the film's band edge, extrapolated to its outermost cations along the straight line of the electrostatic potential at its middle's atoms, whose slope is the field. In a polar (001) fluorite that line is fitted with a tail from each face, which falls to 31% a plane, so its field is the one that the middle would have without the faces' distortions. The effective screening length is ε₀ times the barrier's change on switching, over the displacement field's. A cubic electrode on a perovskite starts from one registry in both polarities, and otherwise each polarity has its own lowest interfaces. A change in their bonding can outweigh the imperfect screening, and reverse the sign. The barriers' changes on switching also miss our mark. Eight are a mean of 0.7 eV (130%) from measured ones, which is worse than guessing no change. SrRuO₃'s screening length on BaTiO₃ is 2.1 and 3.4 times two measured ones. An electrode twice as thick moved two stacks' changes by 0.05 eV (14 and 10%). Faces of nearly the same energy can have very different barriers, and the search can miss a lower one. Between HfO₂, Hf₀.₅Zr₀.₅O₂ and ZrO₂ on one electrode, beyond the usual shift between those films, 30% of the barriers differed by over 0.25 eV (14% of their mean), and the worst by 2.5 eV, which can reverse the change on switching. So such a difference may come from the face that was found, and not from the film or electrode."], "members": [{"member": "ending in (Zr,Ti)O₂", "note": "It has doubts on the k-mesh.", "r²SCAN+rVV10": 0.023}, {"member": "ending in PbO", "note": "Symmetry holds its faces, which may be at a saddle point."}]}, {"quantity": "the field along the polarisation, in MV/cm", "methods_and_checks": ["Each is a shorted, periodic stack at 0 K, relaxed in r²SCAN+rVV10 in VASP from one domain, with interfaces that the learned potential PET-MAD proposed. The other methods are single points on that structure. The electrodes are strained onto the film, by amounts and in cells that can differ between members. An alloy is one ordered arrangement. A stack with an electrode of pure Fe, Co or Ni has collinear spin, and any other has no spin, even if it's magnetic. A barrier is the distance from the Fermi level to the film's band edge, extrapolated to its outermost cations along the straight line of the electrostatic potential at its middle's atoms, whose slope is the field. In a polar (001) fluorite that line is fitted with a tail from each face, which falls to 31% a plane, so its field is the one that the middle would have without the faces' distortions. A cubic electrode on a perovskite starts from one registry in both polarities, and otherwise each polarity has its own lowest interfaces. A change in their bonding can outweigh the imperfect screening, and reverse the sign. The barriers' changes on switching also miss our mark. Eight are a mean of 0.7 eV (130%) from measured ones, which is worse than guessing no change. SrRuO₃'s screening length on BaTiO₃ is 2.1 and 3.4 times two measured ones. An electrode twice as thick moved two stacks' changes by 0.05 eV (14 and 10%). Faces of nearly the same energy can have very different barriers, and the search can miss a lower one. Between HfO₂, Hf₀.₅Zr₀.₅O₂ and ZrO₂ on one electrode, beyond the usual shift between those films, 30% of the barriers differed by over 0.25 eV (14% of their mean), and the worst by 2.5 eV, which can reverse the change on switching. So such a difference may come from the face that was found, and not from the film or electrode."], "members": [{"member": "ending in (Zr,Ti)O₂", "note": "It has doubts on the k-mesh.", "r²SCAN+rVV10": -1.22, "PBEsol": -1.18, "LDA": -1.2, "RPBE": -1.22, "TASK": -1.51}, {"member": "ending in PbO", "note": "Symmetry holds its faces, which may be at a saddle point."}]}]}